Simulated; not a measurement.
{"material": "Fd-3m HfMo₂(110) on P6₃/mmc V₂GaC(0001)", "family": "joints between two conductors", "design": {"substrate": "V2GaC", "film": "HfMo2", "fit": 1}, "method": "One abrupt interface between two stoichiometric slabs in vacuum, at 0 K, with the film strained to the substrate. Indices are on the axes of each space group's standard setting. Each crystal was relaxed beforehand in r²SCAN+rVV10 in VASP. The learned potential PET-MAD ranked its faces and endings, and with D3 chose the arrangement, and but for magnetic metals and some other magnets set the film's thinning and inner displacements and each slab's far face, which DFT holds as they are. r²SCAN+rVV10 in our DFT code (PAW, 480 eV, dipole correction) relaxed up to 6 Å on each side of the interface, and the same atoms of each slab alone, for up to three pairs of endings. The values are those of the pair with the highest work of separation less the cost of its two cuts, which is the potential's less what the bare slabs gain in DFT.", "check_against_measurements": {"summary": "The works were compared with published values for 30 pairs. The 6 pairs of solid elements, whose values rest on estimated surface energies, were 0.27 J/m² off (root mean square), but the 24 of a metal on a carbide, nitride or boride, mostly measured as liquid drops and then raised by 28% (the median by which the solid metals' calculated surface energies exceed their liquids' measured surface tensions), were 1.3 J/m² too high on average, and their differences hardly beat predicting none (1.15 against 1.26 J/m²). The work functions of 41 faces, nearly all of elements, were 0.31 eV off, and 0.11 eV too low on average. Works between other compounds, and the distance, are unchecked. About a fifth of the library was added after this comparison: most of its magnets, ordered alloys and semimetals, every crystal of over 24 atoms, and those with Pr, Nd or a noble gas.", "properties": {"work of separation": {"bar": "missed, with an error in a change of 1.18 J/m², against a bar of 0.45 and 1.44 for predicting no change", "least_change_taken_as_resolved": "1.45 J/m²"}, "contact potential": {"bar": "missed, with an error in a change of 0.41 eV, against a bar of 0.30 and 0.82 for predicting no change", "least_change_taken_as_resolved": "0.45 eV"}}}, "warnings": ["Nothing tests how far the two crystals would react in time, or whether this interface could be grown. Other faces, endings or oxygen contents can give very different values."], "substrate": {"formula": "V2GaC", "space_group": "P6_3/mmc", "lattice_lengths_A": [2.912, 2.912, 12.758], "face": "(0001)", "cells_in_the_ending": 1, "outer_planes_before_relaxing": "V, C at 1.1 Å, V at 2.2 Å", "on_the_relaxed_bare_face": "each element's outermost atom lies at a depth of 0.0 Å for V, 1.0 Å for C and 4.2 Å for Ga", "bare_work_function_eV": 4.87}, "film": {"formula": "HfMo2", "space_group": "Fd-3m", "lattice_lengths_A": [7.535, 7.535, 7.535], "face": "(110)", "cells_in_the_ending": 1, "outer_planes_before_relaxing": "Hf₂Mo₂, Mo₂ at 1.3 Å, Hf₂Mo₂ at 2.7 Å", "on_the_relaxed_bare_face": "each element's outermost atom lies at a depth of 0.0 Å for Mo and 0.1 Å for Hf", "note": "The lattice lengths are the unstrained crystal's, and the bare levels the strained film's.", "bare_work_function_eV": 4.07}, "fit": "2 cells of HfMo₂(110) on 11 of V₂GaC(0001), with [001] along [5-4-10], in 80.8 Å² and 148 atoms; the film is strained by +3.6% and −2.9% in the plane and −0.3% along its normal", "values": {"work_of_separation_J_per_m2": 4.59, "shortest_distance_across_A": 2.56, "contact_potential_eV": -0.8}, "standard_errors": {}, "definitions": {"work_of_separation_J_per_m2": "The energy to part the interface into two relaxed slabs, with the film still strained.", "shortest_distance_across_A": "The shortest distance between an atom of the substrate and one of the film.", "contact_potential_eV": "The film's work function less the substrate's, on the bare faces that join."}, "search": ["the learned potential PET-MAD, with D3's dispersion, relaxed 64 placings of 6 pairs of endings, and has a work of separation of 5.19 J/m² for this one", "V₂GaC ends, before relaxing and in one cell of its face, in V, C at 1.1 Å, V at 2.2 Å", "HfMo₂ ends, before relaxing and in one cell of its face, in Hf₂Mo₂, Mo₂ at 1.3 Å, Hf₂Mo₂ at 2.7 Å"], "other_endings": ["in the same DFT with HfMo₂ ending in Mo₂, Hf₂Mo₂ at 1.3 Å, Mo₂ at 2.7 Å, which ranks 0.14 J/m² behind: contact potential −1.00 eV and work of separation 4.49 J/m², with a bare work function of 3.87 eV for HfMo₂ and Mo–V nearest across (its joined cell's furthest atom, of Mo, moved 0.87 Å)", "in the same DFT with HfMo₂ ending in Mo, Hf₂Mo₂ at 1.3 Å, Mo₂ at 2.7 Å (the cut goes through a plane of Mo₂, and leaves it partly filled, with Mo), which ranks 0.16 J/m² behind: contact potential −0.74 eV and work of separation 4.47 J/m², with a bare work function of 4.13 eV for HfMo₂ and Mo–V nearest across (its joined cell's furthest atom, of Mo, moved 0.70 Å)"], "bonding": "shortest distance across 2.56 Å (Mo–V, the film's atom first); contacts within 1.17 times their covalent radii and 0.7 Å of both atoms' shortest: Mo–V 18.6 per nm² at 2.56–3.49 Å, Hf–V 13.6 per nm² at 2.70–3.35 Å", "structure": {"cell_A": [[-1.456, 7.566, 0.0], [-10.192, -2.522, 0.0], [0.0, 0.0, 38.4]], "symbols": "Ga V C V Ga V C V Ga V C V Ga V C V Ga V C V Ga V C V Ga V C V Ga V C V Ga V C V Ga V C V Ga V C V Ga V C V Ga V C V Ga V C V Ga V C V Ga V C V Ga V C V Ga V C V Ga V C V Ga V C V Ga V C V Ga V C V Mo Mo Hf Hf Mo Mo Mo Mo Hf Hf Mo Mo Mo Mo Hf Hf Mo Mo Mo Mo Hf Hf Mo Mo Mo Mo Hf Hf Mo Mo Mo Mo Hf Hf Mo Mo Mo Mo Hf Hf Mo Mo Mo Mo Hf Hf Mo Mo Mo Mo Hf Hf Mo Mo Mo Mo Hf Hf Mo Mo", "substrate_atoms": 88, "positions_from_the_learned_potential_A": [[-8.74, 1.69, 6.96], [-7.28, 0.84, 9.04], [-8.74, 0.0, 10.14], [-8.74, 1.68, 11.25], [-7.3, 0.83, 13.34], [-8.76, 1.66, 15.47], [-8.74, -0.02, 16.55], [-7.23, 0.76, 17.62], [-10.19, 4.21, 6.96], [-8.74, 3.37, 9.04], [-10.19, 2.52, 10.14], [-10.19, 4.21, 11.25], [-8.75, 3.35, 13.34], [-10.21, 4.16, 15.47], [-10.2, 2.52, 16.64], [-8.66, 3.34, 17.58], [-5.82, 1.69, 6.96], [-4.37, 0.84, 9.04], [-5.83, 0.0, 10.14], [-5.83, 1.68, 11.25], [-4.36, 0.85, 13.33], [-5.82, 1.67, 15.42], [-5.8, -0.03, 16.52], [-4.36, 0.87, 17.66], [-7.28, 4.21, 6.96], [-5.82, 3.37, 9.04], [-7.28, 2.52, 10.14], [-7.28, 4.21, 11.25], [-5.82, 3.36, 13.33], [-7.28, 4.2, 15.41], [-7.25, 2.49, 16.49], [-5.81, 3.37, 17.58], [-7.28, -0.84, 6.96], [-7.28, 5.89, 9.04], [-8.74, 5.05, 10.14], [-7.28, -0.84, 11.25], [-7.29, 5.88, 13.33], [-7.28, -0.87, 15.45], [-8.72, 5.02, 16.53], [-7.27, 5.84, 17.71], [-2.91, 1.69, 6.96], [-1.46, 0.84, 9.04], [-2.91, 0.0, 10.14], [-2.91, 1.68, 11.25], [-1.45, 0.84, 13.34], [-2.91, 1.71, 15.43], [-2.92, 0.04, 16.47], [-1.44, 0.89, 17.6], [-4.37, 4.21, 6.96], [-2.91, 3.37, 9.04], [-4.37, 2.52, 10.14], [-4.37, 4.21, 11.25], [-2.9, 3.38, 13.34], [-4.36, 4.23, 15.43], [-4.38, 2.53, 16.5], [-2.98, 3.38, 17.62], [-4.37, -0.84, 6.96], [-4.37, 5.89, 9.04], [-5.83, 5.05, 10.14], [-4.37, -0.84, 11.25], [-4.36, 5.89, 13.33], [-4.38, -0.83, 15.42], [-5.83, 5.06, 16.51], [-4.42, 5.99, 17.59], [-10.19, -0.84, 6.96], [-8.74, -1.68, 9.04], [-0.0, 0.0, 10.14], [-10.19, -0.84, 11.25], [-8.74, -1.69, 13.35], [-10.2, -0.82, 15.46], [-1.46, 7.54, 16.54], [-8.73, -1.73, 17.63], [-1.46, 4.21, 6.96], [-10.19, 0.84, 9.04], [-1.46, 2.52, 10.14], [-1.46, 4.21, 11.25], [-10.2, 0.85, 13.35], [-1.43, 4.24, 15.51], [-1.45, 2.58, 16.57], [-10.13, 0.82, 17.77], [-2.91, 6.73, 6.96], [-1.46, 5.89, 9.04], [-2.91, 5.05, 10.14], [-2.91, 6.73, 11.25], [-1.45, 5.88, 13.35], [-2.89, 6.72, 15.45], [-2.92, 5.07, 16.59], [-1.52, 5.91, 17.81], [-4.1, 1.97, 31.44], [-2.27, 6.27, 31.44], [-4.64, 4.76, 30.29], [-1.74, 3.5, 30.28], [-2.47, 0.34, 30.36], [-5.01, -0.29, 30.36], [-2.27, 6.3, 29.01], [-4.12, 1.95, 29.01], [-1.38, 1.59, 27.7], [-5.02, 6.66, 27.7], [-5.74, 3.49, 27.67], [-3.2, 4.12, 27.67], [-4.11, 1.92, 26.37], [-2.29, 6.33, 26.37], [-4.66, 4.75, 25.04], [-1.74, 3.49, 25.05], [-2.47, 0.34, 25.04], [-5.02, -0.29, 25.05], [-2.29, 6.32, 23.76], [-4.11, 1.9, 23.7], [-1.39, 1.57, 22.43], [-5.0, 6.64, 22.42], [-5.74, 3.47, 22.38], [-3.21, 4.07, 22.42], [-4.12, 1.89, 20.92], [-2.28, 6.26, 21.08], [-4.63, 4.68, 19.93], [-1.67, 3.45, 19.98], [-2.46, 0.16, 19.83], [-5.03, -0.36, 19.78], [-9.2, 0.71, 31.44], [-7.36, 5.01, 31.44], [-9.74, 3.5, 30.29], [-6.84, 2.24, 30.28], [-7.56, -0.92, 30.36], [-10.11, -1.55, 30.36], [-7.37, 5.04, 29.01], [-9.21, 0.69, 29.01], [-6.47, 0.33, 27.7], [-10.11, 5.4, 27.7], [-10.84, 2.23, 27.67], [-8.29, 2.86, 27.67], [-9.2, 0.65, 26.37], [-7.39, 5.07, 26.37], [-9.75, 3.49, 25.04], [-6.84, 2.23, 25.05], [-7.57, -0.92, 25.04], [-10.12, -1.55, 25.05], [-7.38, 5.07, 23.73], [-9.21, 0.66, 23.75], [-6.49, 0.33, 22.43], [-10.11, 5.42, 22.45], [-10.84, 2.23, 22.43], [-8.29, 2.89, 22.41], [-9.22, 0.71, 21.05], [-7.38, 5.05, 21.0], [-9.84, 3.57, 19.97], [-6.88, 2.24, 19.93], [-7.61, -0.82, 19.84], [-10.15, -1.56, 19.86]], "relaxed_positions_A": [[-8.74, 1.69, 6.96], [-7.28, 0.84, 9.04], [-8.74, 0.0, 10.14], [-8.74, 1.68, 11.25], [-7.29, 0.85, 13.33], [-8.76, 1.67, 15.44], [-8.73, -0.02, 16.55], [-7.22, 0.77, 17.59], [-10.19, 4.21, 6.96], [-8.74, 3.37, 9.04], [-10.19, 2.52, 10.14], [-10.19, 4.21, 11.25], [-8.74, 3.36, 13.34], [-10.21, 4.17, 15.44], [-10.19, 2.54, 16.63], [-8.65, 3.37, 17.57], [-5.82, 1.69, 6.96], [-4.37, 0.84, 9.04], [-5.83, 0.0, 10.14], [-5.83, 1.68, 11.25], [-4.35, 0.85, 13.32], [-5.82, 1.68, 15.4], [-5.8, -0.02, 16.5], [-4.36, 0.87, 17.64], [-7.28, 4.21, 6.96], [-5.82, 3.37, 9.04], [-7.28, 2.52, 10.14], [-7.28, 4.21, 11.25], [-5.81, 3.36, 13.32], [-7.27, 4.21, 15.4], [-7.25, 2.5, 16.49], [-5.81, 3.37, 17.6], [-7.28, -0.84, 6.96], [-7.28, 5.89, 9.04], [-8.74, 5.05, 10.14], [-7.28, -0.84, 11.25], [-7.28, 5.89, 13.32], [-7.28, -0.85, 15.41], [-8.71, 5.04, 16.5], [-7.26, 5.86, 17.66], [-2.91, 1.69, 6.96], [-1.46, 0.84, 9.04], [-2.91, 0.0, 10.14], [-2.91, 1.68, 11.25], [-1.44, 0.85, 13.33], [-2.9, 1.72, 15.4], [-2.92, 0.04, 16.48], [-1.45, 0.9, 17.58], [-4.37, 4.21, 6.96], [-2.91, 3.37, 9.04], [-4.37, 2.52, 10.14], [-4.37, 4.21, 11.25], [-2.89, 3.39, 13.34], [-4.36, 4.23, 15.42], [-4.38, 2.54, 16.5], [-2.97, 3.39, 17.61], [-4.37, -0.84, 6.96], [-4.37, 5.89, 9.04], [-5.83, 5.05, 10.14], [-4.37, -0.84, 11.25], [-4.36, 5.89, 13.33], [-4.37, -0.83, 15.39], [-5.82, 5.06, 16.51], [-4.41, 5.98, 17.59], [-10.19, -0.84, 6.96], [-8.74, -1.68, 9.04], [-0.0, 0.0, 10.14], [-10.19, -0.84, 11.25], [-8.74, -1.68, 13.34], [-10.19, -0.83, 15.43], [-1.47, 7.56, 16.53], [-8.71, -1.73, 17.6], [-1.46, 4.21, 6.96], [-10.19, 0.84, 9.04], [-1.46, 2.52, 10.14], [-1.46, 4.21, 11.25], [-10.2, 0.85, 13.34], [-1.44, 4.24, 15.48], [-1.44, 2.59, 16.55], [-10.13, 0.84, 17.73], [-2.91, 6.73, 6.96], [-1.46, 5.89, 9.04], [-2.91, 5.05, 10.14], [-2.91, 6.73, 11.25], [-1.45, 5.89, 13.34], [-2.9, 6.72, 15.42], [-2.92, 5.07, 16.58], [-1.5, 5.92, 17.76], [-4.11, 1.94, 31.5], [-2.27, 6.23, 31.5], [-4.65, 4.72, 30.35], [-1.74, 3.46, 30.34], [-2.47, 0.3, 30.42], [-5.02, -0.33, 30.42], [-2.28, 6.26, 29.07], [-4.12, 1.91, 29.07], [-1.38, 1.56, 27.76], [-5.02, 6.62, 27.76], [-5.75, 3.45, 27.73], [-3.2, 4.09, 27.73], [-4.11, 1.88, 26.43], [-2.29, 6.29, 26.43], [-4.66, 4.71, 25.11], [-1.75, 3.45, 25.11], [-2.47, 0.3, 25.1], [-5.02, -0.33, 25.11], [-2.3, 6.3, 23.8], [-4.12, 1.86, 23.75], [-1.4, 1.54, 22.46], [-5.01, 6.61, 22.44], [-5.75, 3.44, 22.43], [-3.21, 4.05, 22.47], [-4.14, 1.86, 20.95], [-2.27, 6.26, 21.1], [-4.61, 4.65, 19.96], [-1.68, 3.42, 19.99], [-2.46, 0.2, 19.84], [-5.03, -0.38, 19.77], [-9.2, 0.67, 31.5], [-7.37, 4.97, 31.5], [-9.74, 3.46, 30.35], [-6.84, 2.2, 30.34], [-7.57, -0.96, 30.42], [-10.11, -1.59, 30.42], [-7.37, 5.0, 29.07], [-9.22, 0.65, 29.07], [-6.48, 0.3, 27.76], [-10.12, 5.36, 27.76], [-10.84, 2.19, 27.73], [-8.3, 2.82, 27.73], [-9.21, 0.62, 26.43], [-7.39, 5.03, 26.43], [-9.76, 3.45, 25.11], [-6.84, 2.19, 25.11], [-7.57, -0.96, 25.1], [-10.12, -1.59, 25.11], [-7.38, 5.04, 23.76], [-9.21, 0.61, 23.79], [-6.49, 0.29, 22.44], [-10.11, 5.37, 22.47], [-10.85, 2.19, 22.49], [-8.3, 2.85, 22.46], [-9.23, 0.65, 21.1], [-7.38, 5.03, 20.98], [-9.85, 3.51, 19.99], [-6.93, 2.19, 19.95], [-7.62, -0.9, 19.83], [-10.13, -1.58, 19.86]], "largest_force_eV_per_A": 0.074}, "run_times": ["structure search with the learned potential PET-MAD and D3 (148 atoms): 266 s on 16 vCPUs (Intel Xeon).", "r²SCAN+rVV10 relaxation of a slab in our DFT code, 7 runs (60 to 148 atoms): 58 to 1,122 s each on 16 vCPUs (AMD EPYC, Intel Xeon).", "r²SCAN+rVV10 single point of a slab in our DFT code, 7 runs (60 to 148 atoms): 24 to 805 s each on 16 vCPUs (AMD EPYC, Intel Xeon)."]}